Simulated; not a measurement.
{"step": "NbCp2* → Nb(Cp)* + (Cp)*", "abbreviations": {"Cp": "cyclopentadienyl, C5H5"}, "face": "NbSi₂(10-12)", "about": "Part of a network of reactions for the thermal atomic layer deposition of NbSi2 on itself. The slab was cut from the crystal at rev-vdW-DF2's lattice (a = 4.810, c = 6.607 Å), and is 7.6 Å thick, with its lowest 52% of atoms held and Si outermost. In rev-vdW-DF2 it had the lowest surface energy, by only 1 to 3%, of 24 endings of 6 low-index faces that aren't polar, each in its smallest cell, at chemical potentials midway between those of the film's equilibria with its two neighbouring solids. In rev-vdW-DF2's tests of this slab with Cl, CO and an adatom, a finer k-mesh than the energies' moved an energy of adsorption by up to 0.006 eV (0.5%), a wider cell (where the site was the same) by 0.01 eV (1.0%), and more held layers by 0.03 eV (2.5%), where the percentages are of those energies' mean size.", "method": "Plane-wave PAW DFT in our DFT code. rev-vdW-DF2 made the structures and vibrations, from starts that learned potentials proposed, and r²SCAN+rVV10, optB88-vdW and RPBE are single points on those structures. optB88-vdW is close kin to rev-vdW-DF2, so their agreement shows little, and RPBE has no dispersion, so it binds large fragments too weakly. A star marks what is adsorbed. Each fragment is alone in its cell on a clean face, where a film that grows is crowded and rough. Energies are electronic, with no zero-point energy unless they say so. The slab is Nb36Si80, with its lowest 60 atoms held, in a cell of 2.05 nm² by 25 Å, with a dipole correction. Its k-mesh is 2×2 shifted for structures and 2×2 shifted for energies, which are extrapolated from a Gaussian smearing of 0.2 eV. Each energy had a search for lower electronic states. rev-vdW-DF2's also tested for a magnet, and the other methods have spin only where it found one. Wavenumbers are with the slab held still, so by the reduced mass the stretch of a bond to one of its atoms is too low, by up to about half where that atom is much the lighter. Reactants and products are each at their lowest found, and apart, from runs that aren't among those timed here. Atoms count as bonded within 1.22 times the sum of their covalent radii plus 0.1 Å, and hollows of different stacking aren't told apart.", "search": "The learned potential PET-MAD began 32 scans, and refined the lowest, which it also tried at 24 other places. Another learned potential climbed from 32 copies of the lowest tops. DFT tried 2 of the lowest paths, and a lower one may exist. Moves between sites and conformers are taken to be faster than the step. One calculator jumped between all these structures, which is the likely cause of any warning on its trajectory's energy.", "known_errors": ["Against 15 barriers of small molecules on Ru, Rh, Ir and NiAl, derived from measurements (three are those of functionals that match molecular beams, one of them RPBE), the mean absolute error was 0.41 eV (46% of the mean size) in rev-vdW-DF2, 0.50 (55%) in r²SCAN+rVV10, 0.35 (39%) in optB88-vdW and 0.16 (18%) in RPBE. On average rev-vdW-DF2 put the 7 from the gas 0.56 eV (77%) too low, the 5 splittings on the surface 0.29 eV (31%) too low and the 3 recombinations 0.28 eV (22%) too high. In rev-vdW-DF2, 29 differences between them of over 0.2 eV (0.87 on average) were 58% off, and 86% had the right sign. So rev-vdW-DF2 missed our pass mark (0.2 eV and 25%, with differences under 50% off and 85% right in sign). RPBE met it. Trends between faces are barely tested. No measured case had a halogen, a precursor or a large ligand, or was on Mo or a silicide.", "In all 26 whole reactions that were checked against tabulated enthalpies (of metal halides, carbonyls and RuO₄), all four methods put the way from the gaseous precursor to the film too far uphill, by a mean 1.6 to 1.9 eV a molecule (47% to 57% of the mean size). Their spread doesn't show this error, and how it's shared among the steps is unknown.", "A random 162 steps were searched again on PET-MAD alone, about three times as hard and from another seed. In rev-vdW-DF2 its top was over 0.1 eV lower (about 14% of a typical barrier) in 24, and that much higher in 11. Only 10 of the lower ones were converged saddles that lead to the products, and those were at most 0.5 eV lower.", "As a test of the program alone, VASP made r²SCAN+rVV10 single points on the same structures for 1099 steps of smaller fragments without spin. Its barriers differed from our DFT code's by a mean 0.004 eV (0.6% of their mean size), and by at most 0.03."], "outcome": "The top is a saddle that was converged on DFT's forces, with a negative curvature along its mode. DFT relaxations from its two sides gave the structures before and after it. Those could stop at 0.05 eV/Å, so either may be a shelf and no true minimum.", "top_above_the_reactants_eV": {"rev-vdW-DF2": 0.17, "r²SCAN+rVV10": 0.23, "optB88-vdW": 0.14, "RPBE": 0.06, "range": "0.17 eV, 113% of their mean size (0.09 eV without RPBE)"}, "reaction_energy_eV": {"rev-vdW-DF2": -1.14, "r²SCAN+rVV10": -1.13, "optB88-vdW": -1.13, "RPBE": -1.47, "range": "0.34 eV, 28% of their mean size (0.01 eV without RPBE)", "signs": "agree"}, "rates": {"about": "By transition-state theory, at kT/h over the highest in free energy of the top and the two sides, with no tunnelling, diffusion or count of equivalent paths. Where two fragments meet, a constant is per site, and is to be multiplied by both coverages. The adsorbate's atoms vibrate harmonically on a rigid slab, with imaginary modes and those under 50 cm⁻¹ raised to that, which understates the entropy of what is loosely bound.", "°C": [200, 300, 400], "forward": {"rev-vdW-DF2_zero_point_change_to_the_top_eV": 0.01, "rev-vdW-DF2_prefactor_over_the_top_at_300_°C_per_s": "1.5e+13", "log10_rate_constant_per_s": {"rev-vdW-DF2": [11.3, 11.7, 11.9], "r²SCAN+rVV10": [10.6, 11.1, 11.4], "optB88-vdW": [11.5, 11.9, 12.1], "RPBE": [12.4, 12.6, 12.7], "range": [1.8, 1.5, 1.3], "range_without_RPBE": [0.9, 0.8, 0.7]}}, "backward": {"rev-vdW-DF2_zero_point_change_to_the_top_eV": -0.02, "rev-vdW-DF2_prefactor_over_the_top_at_300_°C_per_s": "2.3e+12", "log10_rate_constant_per_s": {"rev-vdW-DF2": [-1.3, 1.1, 2.8], "r²SCAN+rVV10": [-1.9, 0.6, 2.4], "optB88-vdW": [-0.9, 1.4, 3.0], "RPBE": [-3.7, -0.9, 1.1], "range": [2.8, 2.3, 1.9], "range_without_RPBE": [1.0, 0.8, 0.6]}}}, "in_rev-vdW-DF2": {"apart": {"NbCp2*": "Nb to 2 Nb and 4 Si; C to 1 Si; C to 1 Nb and 1 Si; C to 1 Nb", "Nb(Cp)*": "Nb to 2 Nb and 5 Si", "(Cp)*": "C to 1 Nb (×2); C to 1 Si"}, "along_the_path": {"before": {"eV_against_the_top_on_the_structures_mesh": -0.16, "parting_Nb1–C10_Å": 2.5, "bonded": "Nb to 2 Nb and 4 Si; C to 1 Si; C to 1 Nb and 1 Si; C to 1 Nb"}, "top": {"eV_against_the_top_on_the_structures_mesh": 0.0, "parting_Nb1–C10_Å": 3.03, "bonded": "Nb to 2 Nb and 4 Si; C to 1 Si; C to 1 Nb and 1 Si; C to 1 Nb"}, "after": {"eV_against_the_top_on_the_structures_mesh": -0.45, "parting_Nb1–C10_Å": 3.83, "bonded": "Nb to 2 Nb and 5 Si; C to 1 Si (×2)"}}, "at_the_top": {"bonds_to_the_slab_Å": {"Nb1–Si(s)": [2.6, 2.63, 2.66, 2.76], "Nb1–Nb(s)": [3.11, 3.45], "C6–Si(s)": [2.0], "C8–Si(s)": [2.38], "C8–Nb(s)": [2.79], "C10–Nb(s)": [2.66]}, "own_bonds_Å": {"C2–C4": 1.36, "C4–C6": 1.46, "C6–C8": 1.48, "C2–C10": 1.46, "C8–C10": 1.42, "Nb1–C12": 2.48, "Nb1–C14": 2.49, "C12–C14": 1.43, "Nb1–C16": 2.46, "C14–C16": 1.42, "Nb1–C18": 2.44, "C16–C18": 1.42, "Nb1–C20": 2.44, "C12–C20": 1.42, "C18–C20": 1.43}, "bader_charge_e": 0.02, "bader_charges_e": {"Nb1": 1.1, "C2": -0.04, "C4": -0.03, "C6": -0.48, "C8": -0.18, "C10": -0.19, "C12": -0.13, "C14": -0.14, "C16": -0.13, "C18": -0.15, "C20": -0.15}, "work_function_eV": {"clean": 4.98, "with_it": 4.21}, "d_band_centre_of_the_bonded_atoms_when_clean_eV": 0.64, "largest_move_of_a_slab_atom_Å": 0.21, "wavenumbers_cm-1": "104i 52 59 75 76 124 142 156 172 179 193 268 281 305 311 553 584 586 588 685 737 770 783 785 797 807 812 820 825 851 878 885 897 936 979 997 1007 1016 1043 1054 1057 1097 1115 1218 1249 1268 1312 1352 1356 1363 1415 1423 1492 3038 3056 3070 3111 3123 3131 3136 3140 3155 3162", "structure_Å": "Nb1 0.00 0.00 1.08; C2 1.90 2.99 2.52; H3 2.56 2.18 2.82; C4 2.26 4.31 2.47; H5 3.23 4.72 2.73; C6 1.18 5.09 1.88; H7 0.95 6.12 2.15; C8 0.08 4.12 1.65; H9 -0.97 4.41 1.55; C10 0.54 2.83 2.01; H11 -0.18 2.10 2.38; C12 -1.01 -1.44 2.82; H13 -1.99 -1.90 2.67; C14 0.25 -2.02 2.51; H15 0.42 -3.01 2.10; C16 1.27 -1.10 2.89; H17 2.34 -1.26 2.79; C18 0.63 0.04 3.44; H19 1.13 0.91 3.85; C20 -0.78 -0.16 3.39; H21 -1.54 0.52 3.76; Si(s) -0.34 -0.02 -1.56; Nb(s) 0.45 2.55 -0.63; Nb(s) -2.76 -1.01 -0.72; Si(s) 1.47 -1.60 -0.62; Si(s) 2.26 0.73 -0.05; Si(s) -1.99 1.34 0.10; Si(s) 1.42 5.02 -0.11"}}, "notes": ["Whatever has over nine atoms other than H is in a wider cell than the rest. Each energy is taken against its own cell's clean slab."], "doubts": ["Some of these results are doubtful; see the notes after them."], "notes_on_the_results": {"doubts": ["NbCp2* has a ring that lies on the slab, and holds its Nb by only one carbon, so it's well on the way to splitting."]}, "run_times": ["a search for a fragment's poses with the learned potential PET-MAD (137 atoms): 1,176 s on 16 vCPUs (AMD EPYC).", "a search for a step's saddles with the learned potential PET-MAD (137 atoms): 3,174 s on 16 vCPUs (AMD EPYC).", "rev-vdW-DF2 search for a saddle and its ends in our DFT code, with the learned potential PET-MAD choosing the steps (137 atoms): 2,807 s on 16 vCPUs (Intel Xeon).", "rev-vdW-DF2 relaxation of a slab in our DFT code (116 atoms): 73 s on 16 vCPUs (AMD EPYC).", "rev-vdW-DF2 single point on a slab in our DFT code, with a search for lower electronic states, 3 runs (116 to 137 atoms): 48 to 630 s each on 16 vCPUs (AMD EPYC, Intel Xeon).", "r²SCAN+rVV10 single point on a slab in our DFT code, with a search for lower electronic states, 2 runs (116 to 137 atoms): 123 to 156 s each on 16 vCPUs (AMD EPYC).", "optB88-vdW single point on a slab in our DFT code, with a search for lower electronic states, 2 runs (116 to 137 atoms): 54 to 57 s each on 16 vCPUs (AMD EPYC).", "RPBE single point on a slab in our DFT code, with a search for lower electronic states, 2 runs (116 to 137 atoms): 42 to 48 s each on 16 vCPUs (AMD EPYC).", "searches for saddles and their ends with a learned potential, and not DFT (137 atoms): 26 s on one shared H100.", "rev-vdW-DF2 force constants of an adsorbate by finite differences in our DFT code, 4 runs (137 atoms): 738 to 1,179 s each on 16 vCPUs (AMD EPYC, Intel Xeon)."]}